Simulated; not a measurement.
{"formula": "K2CaNpSe4", "space_group": "P2/m", "property": "Bader charges", "method": {"name": "r²SCAN+rVV10, with Bader's analysis of the density", "program": "our DFT code", "known_error": "In our tests on over 100 crystals, our DFT code's and VASP's mean charges of an element differed by 0.01 e in the median, and by about 0.3 e at most, in perchlorates, where our DFT code's match a calculation with all the electrons."}, "notes": ["A Bader charge is not an oxidation state: in a salt it's usually smaller, and in an alloy it also counts how the atoms share the space.", "Our own script averages the atoms' charges, and gives any maximum of the density on a bond between two like atoms of a non-metal or metalloid to those atoms.", "The values leave out spin–orbit coupling.", "The remaining notes are on the crystal's structure and ground state.", "A partly filled 5f shell has several states in r²SCAN, and a calculation can end in one that is up to 0.1 eV per atom above the lowest, with another gap and another ranking of the magnetic orders.", "The ground state's moments on neptunium are the spins alone, without the orbital moments that spin–orbit coupling brings. The real moments on neptunium, and their order, may be quite different, or they may vanish.", "r²SCAN puts the filled 5f levels of neptunium too high and the empty ones too low, so the real gap may be much wider than r²SCAN's.", "r²SCAN+rVV10 can choose the wrong magnetic order, or give one to a crystal that really has none."], "caution": "The crystal's structure or ground state is in some doubt; see the notes after the results.", "structure": {"cell": {"a": 7.314, "b": 4.262, "c": 7.898, "beta": 107.84}, "sites": [["K", "1a", 0, 0, 0], ["K", "1e", 0.5, 0.5, 0], ["Ca", "1f", 0, 0.5, 0.5], ["Np", "1g", 0.5, 0, 0.5], ["Se", "2m", 0.251, 0, 0.7074], ["Se", "2n", 0.2737, 0.5, 0.2922]], "relaxed_in": "r²SCAN+rVV10", "starting_structure": "a calculated one from the Alexandria database"}, "values": {"mean_charges_e": {"K": 0.8, "Ca": 1.5, "Np": 1.93, "Se": -1.26}, "mean_basin_volumes_Å3": {"K": 21.5, "Ca": 13.9, "Np": 20.6, "Se": 39.2}}, "ground_state": {"method": "r²SCAN+rVV10", "program": "our DFT code", "energy_above_hull_meV_per_atom": 0, "magnetic_order": "ferromagnetic", "kind_of_order_is_decided_in_this_method": false}, "notes_on_the_results": {"notes": ["The remaining notes are on the crystal's structure and ground state.", "The magnetic order is undecided, since the states that were compared may fill their orbitals differently."]}, "run_times": {"this_property": ["Our DFT code, r²SCAN+rVV10 single point with Bader charges (8 atoms, 168 k-points, spin-polarised): 7.0 min on 16 vCPUs (Intel Xeon)."]}}